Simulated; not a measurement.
{"material": "amorphous SiO₂/largely crystalline HfO₂ with an oxide layer of 75% Dy and 25% Tl", "family": "dipole layers between amorphous silica and largely crystalline hafnia", "design": {"dopant": "Tl", "codopant": "Dy", "share": 75}, "added_cations_1e14_per_cm2": {"Dy": 5.44, "Tl": 1.81}, "method": "Learned potentials made this structure. NEP89 quenched the two films, and PET-MAD relaxed them, and then, with every mass set to 25 u, melted the middle of the stack at 5000 K, held it at 3200 K for 4.5 ps, cooled it to 1400 K in 9 ps and then to 100 K, and relaxed it. r²SCAN in our DFT code at 500 eV (PAW, Γ point, dipole correction) then relaxed it for up to 12 steps, towards 0.12 eV/Å. Atoms tagged 0 stayed where the potentials put them, and those tagged 2 moved as one body. The undoped stacks' and crystalline oxides' values were calculated beforehand in our DFT code, with the same PAW files. A threshold shift is the vacuum step of a blank, which is the same stack with a layer of HfO₂, less this stack's. The learned potential is poor for open 4f shells, so it melted Y in place of Dy, and only the DFT relaxation tells the two apart. There Dy is trivalent, with its 4f electrons held in the core, so their levels are left out of the gap.", "check_against_measurements": "This method missed its check: for six elements, differences between mean shifts were 0.32 V off, where 0.25 was allowed and predicting no change gives 0.44. That supports a large change's direction, and not its size. The other quantities are unchecked. Measured with Dy alone, in other stacks: about −0.25 V from a 1 nm cap, of which an unknown share reached the interface (Van Elshocht et al., Journal of Vacuum Science and Technology B 27, 209, 2009). No measured shift was compared for Tl.", "limits": "There is no silicon channel, gate metal or fixed charge, and the layer was put at the interface by hand. The potentials have no explicit long-range electrostatics. PET-MAD's energies favour large dipoles more than r²SCAN's do, so it probably exaggerates differences between layers. The slab's free faces can set its gap. The melt's height is fixed by an assumed volume for each oxide, which the added thickness mostly repeats.", "note": "This is one small glass. Its step scatters from glass to glass by 0.6 to 1.2 V, depending on the layer, so only the mean of many is a prediction. A state's shares are as our DFT code divides it among the atoms, and another division would give other shares.", "caution": "Some of these results are doubtful; see the notes after them.", "zero_of_the_shifts": "The blank only adds HfO₂ to HfO₂, which should shift nothing, yet its vacuum step lies 0.26 ± 0.05 V from that of the stack with no layer, for an unknown cause. So the zero of these shifts is unsure by about that much, and those from the blank were mostly more negative than the measured ones.", "threshold_shift_of_all_cells_V": {"mean": -0.504, "standard_error": 0.078, "cells": 124, "mean_from_the_stack_with_no_layer": -0.222}, "r2SCAN": {"vacuum_step_hafnia_less_silica_eV": -1.327, "slab_gap_eV": 4.137, "highest_filled_state_shares": {"O": 0.93, "Si": 0.02, "Hf": 0.03, "Tl": 0.01, "Dy": 0.01}, "lowest_empty_state_shares": {"O": 0.43, "Si": 0.01, "Hf": 0.15, "Tl": 0.34, "Dy": 0.08}, "threshold_shift_V": -0.012, "largest_force_left_eV_per_angstrom": 0.062, "dopants": {"Dy": {"effective_coordination_number": 5.09, "oxygen_bond_angstrom": 2.241, "share_of_its_oxygens_on_Si": 0.58, "share_of_its_oxygens_on_Hf": 0.5}, "Tl": {"effective_coordination_number": 3.62, "oxygen_bond_angstrom": 2.741, "share_of_its_oxygens_on_Si": 0.8, "share_of_its_oxygens_on_Hf": 0.3}}, "Si_O_Si_bridges": 41, "oxygens_on_one_Si": 14, "O_O_bonds": 0}, "structure_from_the_learned_potentials": {"cell_angstrom": [10.5, 10.5, 30.0], "elements": "O Si O O O O Si O O O Si O O O Si O O Si O Si O Si O O O Si O Si Si O Si Si O O O O Si O O O O O Si O O O O O Si Si Si Si O O O O O O O O Si O O Si Si Si O O Si O Si O Hf O O O Hf Hf Hf O O O Hf Hf O O O Hf Hf O O Hf O O O O Hf O O Hf Hf Hf O O O O O O Hf O Hf O O O O O Hf O Hf Hf O Hf O Hf O O O O O O Hf O Hf O O O O O Hf Hf O O O O O Tl Dy Dy O Dy Dy Dy O O O O O O O O Dy Tl", "tags": "101011110110010110111010100010111101110000100001001010100100000101101100222222211122122112121111122112221122211121212121212121212211221212111211111111111111111111", "positions_angstrom": [[5.86, 7.296, 14.811], [9.276, 6.598, 9.141], [2.569, 0.287, 11.418], [2.996, 5.014, 5.424], [10.181, 4.488, 15.325], [7.346, 9.37, 13.164], [9.655, 5.955, 14.872], [0.639, 0.474, 13.195], [1.563, 6.036, 7.155], [8.922, 6.353, 10.692], [1.736, 1.338, 12.32], [9.256, 2.443, 7.709], [2.486, 1.594, 9.149], [4.847, 9.176, 12.744], [8.118, 1.306, 7.598], [6.599, 9.84, 10.722], [6.4, 7.288, 11.63], [5.619, 5.34, 8.695], [7.962, 2.727, 13.803], [3.425, 0.63, 10.096], [6.934, 8.355, 16.877], [3.418, 9.474, 7.678], [0.013, 7.204, 15.364], [8.483, 7.932, 8.623], [4.88, 1.283, 10.378], [4.455, 5.193, 6.127], [5.246, 6.572, 5.765], [1.819, 4.564, 6.492], [6.81, 3.031, 12.732], [4.248, 5.209, 7.785], [0.883, 0.096, 14.822], [0.377, 3.63, 10.62], [0.778, 5.085, 11.308], [9.313, 3.816, 11.159], [0.328, 7.123, 9.088], [6.771, 4.6, 12.268], [6.272, 8.874, 12.039], [5.352, 2.721, 13.413], [0.644, 3.569, 8.996], [4.739, 2.2, 7.841], [10.146, 8.079, 6.714], [4.772, 8.794, 7.102], [9.666, 5.35, 11.733], [6.522, 4.073, 8.176], [7.016, 1.912, 6.564], [3.622, 9.763, 9.281], [6.17, 6.789, 8.223], [7.078, 1.843, 11.601], [5.922, 2.996, 7.085], [5.887, 7.631, 6.85], [6.477, 0.924, 10.374], [8.675, 8.676, 7.197], [2.005, 9.489, 15.176], [8.685, 10.321, 7.246], [2.796, 2.189, 13.164], [0.257, 4.085, 6.389], [2.465, 3.141, 7.013], [8.143, 6.166, 15.541], [2.119, 8.528, 7.531], [7.323, 1.287, 9.012], [10.026, 3.853, 7.842], [3.101, 0.407, 6.945], [5.366, 3.873, 5.825], [5.737, 5.8, 11.751], [0.922, 7.451, 7.594], [6.822, 6.96, 16.064], [4.456, 5.804, 12.704], [9.201, 5.213, 8.242], [4.025, 2.266, 14.238], [5.331, 5.311, 10.25], [3.167, 1.871, 7.693], [7.318, 8.254, 6.36], [9.811, 2.391, 23.046], [8.456, 9.394, 24.507], [3.206, 5.89, 24.516], [8.456, 5.89, 24.508], [9.824, 5.889, 23.039], [7.155, 4.138, 24.146], [9.824, 9.392, 23.038], [9.264, 8.234, 18.671], [1.255, 0.883, 19.995], [9.307, 9.43, 20.894], [1.909, 7.64, 24.146], [7.161, 7.641, 24.138], [1.846, 2.282, 17.658], [8.398, 0.654, 22.556], [6.006, 2.392, 24.574], [0.39, 2.323, 18.972], [8.27, 7.575, 20.268], [3.148, 4.133, 22.565], [4.055, 7.565, 18.722], [1.902, 0.642, 24.154], [6.445, 7.924, 19.642], [4.428, 9.418, 20.75], [6.976, 10.436, 18.913], [4.315, 4.476, 18.761], [5.253, 9.363, 18.632], [0.754, 2.391, 24.576], [5.677, 4.138, 22.762], [2.833, 0.442, 16.793], [3.351, 4.193, 20.442], [4.572, 5.891, 23.044], [0.428, 4.138, 22.763], [6.016, 5.896, 24.566], [9.5, 0.702, 18.715], [9.605, 2.324, 20.895], [3.16, 7.643, 22.562], [5.676, 0.645, 22.762], [4.56, 2.392, 23.053], [1.477, 3.715, 19.925], [3.14, 0.552, 20.499], [4.529, 5.947, 20.909], [6.017, 9.389, 24.568], [4.057, 2.347, 20.937], [5.687, 7.642, 22.75], [9.87, 10.307, 15.322], [7.155, 0.643, 24.145], [9.612, 4.021, 18.864], [4.571, 9.392, 23.046], [0.425, 9.448, 19.412], [3.198, 2.394, 24.534], [2.949, 7.616, 20.447], [8.399, 4.132, 22.557], [8.312, 4.013, 20.43], [0.765, 5.894, 24.57], [1.882, 9.274, 20.823], [3.205, 9.394, 24.518], [7.283, 5.593, 19.758], [0.428, 0.645, 22.763], [3.147, 0.654, 22.567], [5.474, 6.052, 18.95], [1.238, 5.451, 17.58], [1.903, 4.138, 24.152], [8.448, 2.392, 24.525], [1.484, 1.449, 15.451], [0.438, 7.641, 22.753], [3.913, 0.494, 18.648], [8.411, 7.643, 22.552], [8.167, 0.818, 20.34], [0.602, 5.549, 19.406], [2.041, 5.866, 20.779], [0.764, 9.388, 24.569], [2.725, 6.056, 15.462], [1.259, 7.558, 19.107], [9.462, 5.873, 13.223], [8.002, 3.433, 16.279], [1.694, 7.548, 16.631], [8.45, 9.904, 17.11], [7.112, 2.49, 20.213], [1.686, 3.972, 16.073], [8.47, 0.576, 13.79], [4.569, 5.478, 14.833], [4.191, 0.919, 15.102], [9.574, 5.957, 20.833], [4.334, 9.422, 16.787], [0.94, 2.319, 11.338], [7.253, 0.329, 15.535], [5.977, 5.857, 16.935], [3.71, 3.476, 15.253], [1.389, 9.788, 17.671], [5.541, 9.565, 14.902], [2.709, 7.859, 12.448]]}, "structure_after_r2SCAN": {"cell_angstrom": [10.5, 10.5, 30.0], "elements": "O Si O O O O Si O O O Si O O O Si O O Si O Si O Si O O O Si O Si Si O Si Si O O O O Si O O O O O Si O O O O O Si Si Si Si O O O O O O O O Si O O Si Si Si O O Si O Si O Hf O O O Hf Hf Hf O O O Hf Hf O O O Hf Hf O O Hf O O O O Hf O O Hf Hf Hf O O O O O O Hf O Hf O O O O O Hf O Hf Hf O Hf O Hf O O O O O O Hf O Hf O O O O O Hf Hf O O O O O Tl Dy Dy O Dy Dy Dy O O O O O O O O Dy Tl", "tags": "101011110110010110111010100010111101110000100001001010100100000101101100222222211122122112121111122112221122211121212121212121212211221212111211111111111111111111", "positions_angstrom": [[6.032, 7.299, 14.774], [9.276, 6.598, 9.141], [2.614, 0.295, 11.427], [2.996, 5.014, 5.424], [10.343, 4.481, 15.258], [7.469, 9.391, 13.112], [9.793, 5.948, 14.844], [0.72, 0.522, 13.203], [1.563, 6.036, 7.155], [8.937, 6.35, 10.692], [1.82, 1.375, 12.326], [9.256, 2.443, 7.709], [2.486, 1.594, 9.149], [4.956, 9.187, 12.773], [8.118, 1.306, 7.598], [6.623, 9.834, 10.697], [6.472, 7.292, 11.617], [5.619, 5.34, 8.695], [8.074, 2.717, 13.753], [3.444, 0.635, 10.092], [7.124, 8.355, 16.831], [3.418, 9.474, 7.678], [0.147, 7.2, 15.336], [8.483, 7.932, 8.623], [4.901, 1.284, 10.377], [4.455, 5.193, 6.127], [5.246, 6.572, 5.765], [1.819, 4.564, 6.492], [6.911, 3.03, 12.695], [4.248, 5.209, 7.785], [1.021, 0.104, 14.813], [0.425, 3.65, 10.621], [0.82, 5.118, 11.277], [9.364, 3.822, 11.167], [0.328, 7.123, 9.088], [6.854, 4.608, 12.249], [6.358, 8.878, 12.029], [5.458, 2.719, 13.374], [0.644, 3.569, 8.996], [4.739, 2.2, 7.841], [10.146, 8.079, 6.714], [4.772, 8.794, 7.102], [9.714, 5.363, 11.72], [6.522, 4.073, 8.176], [7.016, 1.912, 6.564], [3.622, 9.763, 9.281], [6.17, 6.789, 8.223], [7.136, 1.841, 11.566], [5.922, 2.996, 7.085], [5.887, 7.631, 6.85], [6.495, 0.918, 10.372], [8.675, 8.676, 7.197], [2.143, 9.485, 15.122], [8.685, 10.321, 7.246], [2.899, 2.211, 13.16], [0.257, 4.085, 6.389], [2.465, 3.141, 7.013], [8.296, 6.127, 15.54], [2.119, 8.528, 7.531], [7.323, 1.287, 9.012], [10.026, 3.853, 7.842], [3.101, 0.407, 6.945], [5.366, 3.873, 5.825], [5.811, 5.806, 11.746], [0.922, 7.451, 7.594], [6.986, 6.957, 16.028], [4.543, 5.811, 12.715], [9.201, 5.213, 8.242], [4.146, 2.272, 14.214], [5.363, 5.316, 10.255], [3.167, 1.871, 7.693], [7.318, 8.254, 6.36], [10.031, 2.397, 23.006], [8.676, 9.401, 24.467], [3.425, 5.897, 24.477], [8.676, 5.897, 24.468], [10.044, 5.896, 23.0], [7.374, 4.144, 24.106], [10.043, 9.398, 22.998], [9.471, 8.236, 18.634], [1.475, 0.894, 19.958], [9.531, 9.437, 20.856], [2.129, 7.647, 24.107], [7.381, 7.648, 24.098], [2.049, 2.305, 17.619], [8.617, 0.661, 22.516], [6.226, 2.399, 24.535], [0.601, 2.326, 18.936], [8.487, 7.575, 20.227], [3.367, 4.14, 22.526], [4.275, 7.575, 18.694], [2.121, 0.649, 24.114], [6.665, 7.928, 19.606], [4.648, 9.43, 20.71], [7.185, 10.435, 18.89], [4.506, 4.495, 18.72], [5.45, 9.371, 18.605], [0.973, 2.397, 24.536], [5.896, 4.145, 22.722], [3.018, 0.454, 16.768], [3.564, 4.193, 20.401], [4.791, 5.898, 23.004], [0.648, 4.145, 22.723], [6.236, 5.902, 24.526], [9.709, 0.704, 18.678], [9.828, 2.332, 20.855], [3.38, 7.649, 22.522], [5.895, 0.651, 22.722], [4.779, 2.399, 23.013], [1.694, 3.723, 19.873], [3.356, 0.563, 20.462], [4.753, 5.952, 20.874], [6.237, 9.396, 24.528], [4.275, 2.353, 20.901], [5.906, 7.649, 22.71], [10.017, 10.303, 15.324], [7.374, 0.65, 24.105], [9.825, 4.022, 18.821], [4.791, 9.399, 23.006], [0.643, 9.453, 19.376], [3.417, 2.4, 24.495], [3.161, 7.62, 20.41], [8.618, 4.138, 22.518], [8.534, 4.018, 20.388], [0.984, 5.901, 24.53], [2.103, 9.284, 20.782], [3.425, 9.4, 24.478], [7.5, 5.595, 19.716], [0.647, 0.652, 22.723], [3.366, 0.661, 22.527], [5.682, 6.056, 18.93], [1.411, 5.473, 17.526], [2.123, 4.144, 24.113], [8.668, 2.399, 24.486], [1.629, 1.45, 15.444], [0.658, 7.648, 22.713], [4.11, 0.507, 18.609], [8.631, 7.65, 22.513], [8.389, 0.824, 20.299], [0.812, 5.552, 19.366], [2.262, 5.867, 20.731], [0.983, 9.395, 24.529], [2.877, 6.077, 15.406], [1.472, 7.563, 19.077], [9.542, 5.902, 13.206], [8.134, 3.414, 16.236], [1.834, 7.55, 16.592], [8.629, 9.915, 17.09], [7.345, 2.496, 20.161], [1.836, 3.984, 16.028], [8.616, 0.573, 13.769], [4.728, 5.478, 14.829], [4.335, 0.919, 15.065], [9.797, 5.961, 20.796], [4.514, 9.427, 16.762], [1.033, 2.372, 11.354], [7.415, 0.336, 15.509], [6.131, 5.871, 16.906], [3.859, 3.478, 15.242], [1.58, 9.79, 17.628], [5.71, 9.57, 14.886], [2.786, 7.84, 12.537]]}, "notes_on_the_results": {"known_limit": "Where our DFT code holds a lanthanide's 4f shell in the core, it uses pslibrary's PAW files with an added f projector. That projector was set by agreement with VASP, so a repeat in VASP isn't wholly independent. "}, "run_times": ["melt and quench of 2 cells with the learned potential PET-MAD, 64 runs (162 atoms): 2,609 to 7,715 s each on 4 vCPUs (AMD EPYC, Intel Xeon).", "r²SCAN relaxation in our DFT code, 124 runs (162 atoms): 99 to 851 s each on 16 vCPUs (AMD EPYC, Intel Xeon).", "HSE06 single point in our DFT code, 4 runs (162 atoms): 441 to 795 s each on 16 vCPUs (AMD EPYC, Intel Xeon)."]}